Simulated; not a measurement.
{"formula": "Cu3Sb", "space_group": "Pmmn", "property": "shifts of the vibrations at Γ with pressure", "method": {"name": "harmonic modes at Γ, from force constants by perturbation theory in r²SCAN, in cells with 2% less and more volume, with the shape and atoms relaxed", "program": "The DFT code, with our own scripts for the modes and their slopes", "known_error": "In our only test on a metal, Sb, the slope was nearly twice the measured one, while in 14 insulators without moments, half of 62 measured slopes, all under 10 cm⁻¹ per GPa, were met within 0.4."}, "notes": ["A Grüneisen parameter is −d ln ν/d ln V, and a slope is that times the frequency over the bulk modulus, both at zero pressure and 0 K.", "In our tests, two codes' Grüneisen parameters differed by up to 0.15 for lines above 170 cm⁻¹, and mostly by up to 0.4 for those from 90 to 150, and none under 90 was compared. For a line near 90 cm⁻¹ that pressure softens fast, they were −5.9 and −4.4.", "In our tests on 20 non-magnetic metals in r²SCAN, 1.5 times the k-points along each axis changed the highest line's Grüneisen parameter by 3% or less in 18, and by 10 and 14% in the other two.", "The k-points can move a metal's low modes far: in our tests a denser mesh raised one by half in one metal, and made a large imaginary one real in another.", "The values leave out spin–orbit coupling.", "The remaining notes are on the crystal's structure and ground state.", "A real form can lie above another if it is made at high pressure or temperature. DFT can also misrank two forms, as r²SCAN puts rutile above anatase, and hcp Co above bcc."], "caution": "Some of these results are doubtful; see the notes after them.", "structure": {"origin_choice": 2, "cell": {"a": 4.243, "b": 5.447, "c": 5.054}, "sites": [["Cu", "2a", 0.25, 0.25, 0.2171], ["Cu", "4e", 0.25, 0.504, 0.6452], ["Sb", "2b", 0.25, 0.75, 0.1594]], "relaxed_in": "r²SCAN", "starting_structure": "a calculated one from the Materials Project"}, "values": {"highest_mode_slope_cm-1_per_GPa": 2.7, "highest_mode_gruneisen_parameter": 1.22, "least_gruneisen_parameter_of_modes_from_50_cm-1": null, "modes": [{"frequency_cm-1": 62, "symmetry": "B2u", "allowed_in": "infrared", "gruneisen_parameter": null, "slope_cm-1_per_GPa": null, "kinetic_energy_and_motion": "Cu 95%"}, {"frequency_cm-1": 77, "symmetry": "B3g", "allowed_in": "Raman", "gruneisen_parameter": 1.9, "slope_cm-1_per_GPa": 1.6, "kinetic_energy_and_motion": "Cu 89%"}, {"frequency_cm-1": 89, "symmetry": "B2g", "allowed_in": "Raman", "gruneisen_parameter": 2.4, "slope_cm-1_per_GPa": 2.4, "kinetic_energy_and_motion": "Sb 72%, Cu 28%"}, {"frequency_cm-1": 91, "symmetry": "B1u", "allowed_in": "infrared", "gruneisen_parameter": 5.1, "slope_cm-1_per_GPa": 5.1, "kinetic_energy_and_motion": "Cu 71%, Sb 29%"}, {"frequency_cm-1": 93, "symmetry": "Ag", "allowed_in": "Raman", "gruneisen_parameter": 2.7, "slope_cm-1_per_GPa": 2.7, "kinetic_energy_and_motion": "Cu 100%"}, {"frequency_cm-1": 99, "symmetry": "Ag", "allowed_in": "Raman", "gruneisen_parameter": 2.7, "slope_cm-1_per_GPa": 2.9, "kinetic_energy_and_motion": "Sb 84%, Cu 16%"}, {"frequency_cm-1": 104, "symmetry": "B2g", "allowed_in": "Raman", "gruneisen_parameter": 0.8, "slope_cm-1_per_GPa": 1.0, "kinetic_energy_and_motion": "Cu 86%"}, {"frequency_cm-1": 110, "symmetry": "Au", "allowed_in": "neither Raman nor infrared", "gruneisen_parameter": 0.3, "slope_cm-1_per_GPa": 0.4, "kinetic_energy_and_motion": "Cu 100%"}, {"frequency_cm-1": 112, "symmetry": "B3u", "allowed_in": "infrared", "gruneisen_parameter": 3.8, "slope_cm-1_per_GPa": 4.7, "kinetic_energy_and_motion": "Cu 50%, Sb 50%; stretches Cu–Sb"}, {"frequency_cm-1": 112, "symmetry": "B3g", "allowed_in": "Raman", "gruneisen_parameter": 0.2, "slope_cm-1_per_GPa": 0.3, "kinetic_energy_and_motion": "Cu 68%, Sb 32%"}, {"frequency_cm-1": 121, "symmetry": "B2u", "allowed_in": "infrared", "gruneisen_parameter": 1.3, "slope_cm-1_per_GPa": 1.7, "kinetic_energy_and_motion": "Cu 69%, Sb 31%"}, {"frequency_cm-1": 132, "symmetry": "Ag", "allowed_in": "Raman", "gruneisen_parameter": 1.4, "slope_cm-1_per_GPa": 2.0, "kinetic_energy_and_motion": "Cu 100%"}, {"frequency_cm-1": 140, "symmetry": "B3g", "allowed_in": "Raman", "gruneisen_parameter": 2.2, "slope_cm-1_per_GPa": 3.4, "kinetic_energy_and_motion": "Cu 93%"}, {"frequency_cm-1": 143, "symmetry": "B1u", "allowed_in": "infrared", "gruneisen_parameter": 2.7, "slope_cm-1_per_GPa": 4.3, "kinetic_energy_and_motion": "Cu 77%, Sb 23%; stretches Cu–Sb"}, {"frequency_cm-1": 158, "symmetry": "B1u", "allowed_in": "infrared", "gruneisen_parameter": 1.7, "slope_cm-1_per_GPa": 2.9, "kinetic_energy_and_motion": "Cu 90%"}, {"frequency_cm-1": 158, "symmetry": "B3u", "allowed_in": "infrared", "gruneisen_parameter": 0.1, "slope_cm-1_per_GPa": 0.2, "kinetic_energy_and_motion": "Cu 89%"}, {"frequency_cm-1": 159, "symmetry": "Ag", "allowed_in": "Raman", "gruneisen_parameter": 2.8, "slope_cm-1_per_GPa": 4.8, "kinetic_energy_and_motion": "Cu 84%, Sb 16%; stretches Cu–Sb"}, {"frequency_cm-1": 173, "symmetry": "B1g", "allowed_in": "Raman", "gruneisen_parameter": 1.03, "slope_cm-1_per_GPa": 1.9, "kinetic_energy_and_motion": "Cu 100%"}, {"frequency_cm-1": 180, "symmetry": "B2u", "allowed_in": "infrared", "gruneisen_parameter": 0.78, "slope_cm-1_per_GPa": 1.5, "kinetic_energy_and_motion": "Cu 75%, Sb 25%; stretches Cu–Sb"}, {"frequency_cm-1": 183, "symmetry": "B3g", "allowed_in": "Raman", "gruneisen_parameter": 1.17, "slope_cm-1_per_GPa": 2.3, "kinetic_energy_and_motion": "Sb 50%, Cu 50%; stretches Cu–Sb"}, {"frequency_cm-1": 203, "symmetry": "B2g", "allowed_in": "Raman", "gruneisen_parameter": 1.22, "slope_cm-1_per_GPa": 2.7, "kinetic_energy_and_motion": "Cu 86%; stretches Cu–Sb"}], "bulk_modulus_GPa": 91, "percent_change_of_axes_for_1_percent_of_volume": {"a": 0.01, "b": 0.06, "c": 0.93}}, "ground_state": {"method": "r²SCAN", "program": "dft", "energy_above_hull_meV_per_atom": 101, "magnetic_order": "none"}, "notes_on_the_results": {"notes": ["The line at 62 cm⁻¹ moves too unevenly on the two sides to have a single slope. Squeezing and stretching give Grüneisen parameters of 6.93 and 4.09. Any other figure for such a line is the mean of the two sides', and counts as no value.", "If it's really a metal, free electrons largely hide the infrared lines.", "A separate calculation of its harmonic spectrum, by frozen waves, found no imaginary mode at its own wavevectors.", "The remaining notes are on the crystal's structure and ground state.", "Another structure of this formula, one built by analogy with a form of Cu₃As, in space group I-43d, lies 11 meV per atom below the crystal."]}, "run_times": {"this_property": ["r²SCAN relaxation in a fixed cell, 8 runs (8 atoms, 756 k-points): from 6 s (1 step) to 30 s (3 steps) on 16 vCPUs, summing to 2.6 min.", "r²SCAN DFPT Γ-point phonons with their ground state, 3 runs (8 atoms, 756 k-points): 11 to 25 min each on 16 vCPUs, summing to 51 min.", "Together these used 14 vCPU-hours."]}}